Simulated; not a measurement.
{"formula": "NaLi2AsS4", "space_group": "I-42m", "property": "orbital make-up of the electronic states", "method": {"name": "r²SCAN, with Löwdin's projections of the states", "program": "our DFT code", "known_error": "In our tests on 61 crystals, our DFT code and VASP agreed within 0.05 eV on a centre and 1 point on a share nine times in ten, but another choice of orbitals often changes a share by 10 to 60% of itself, and typically moves a centre by 0.1 eV, or by 0.3 for an early metal's d and 0.7 for a metal's p."}, "notes": ["Our DFT code projects the states on free atoms' orbitals, made orthogonal by Löwdin's method, and our own script averages over energy, so counts and shares are approximate.", "A shell's centre is the mean energy of the middle 80% of its filled states, over all its element's atoms, and its marks are the means around their 10% and 90% points. Its count includes its share of the bonds, so a formally empty shell has one too.", "Energies are from the valence-band top, and states are counted down to −17 eV. A shell may have gaps between its marks, so its centre is a mean and needn't be a level. Weight in a distant band can pull a mark far out, and the centre too.", "The shares of the highest filled and the lowest empty state are means over any states that are degenerate with them. Those within 0.3 eV can differ, since a flatter band nearby can outweigh that state.", "The rest of the states lies in shells that aren't named, such as most elements' outer s, or in no orbital, as between the atoms. Most metals' empty p shells aren't projected on, so their neighbours' counts and shares take in part of that weight.", "The remaining notes are on the crystal's structure and ground state.", "The gap in r²SCAN is typically 20 to 30% too narrow, by our tests."], "values": {"filled_shells": {"As 4s": {"electrons_per_atom": 1.4, "centre_eV": -12.53, "lower_mark_eV": -14.9, "upper_mark_eV": -8.0}, "As 4p": {"electrons_per_atom": 2.7, "centre_eV": null, "lower_mark_eV": null, "upper_mark_eV": -3.6}, "S 3p": {"electrons_per_atom": 4.8, "centre_eV": -1.64, "lower_mark_eV": -4.6, "upper_mark_eV": -0.3}}, "shares_within_0.3_eV_of_the_valence_band_top_percent": {"S 3p": 98, "the rest": 2}, "shares_within_0.3_eV_of_the_conduction_band_bottom_percent": {"S 3p": 63, "As 4s": 25, "the rest": 11}, "shares_of_the_highest_filled_state_percent": {"S 3p": 99, "the rest": 1}, "shares_of_the_lowest_empty_state_percent": {"S 3p": 62, "As 4s": 25, "the rest": 12}}, "structure": {"cell": {"a": 6.32, "c": 8.416}, "sites": [["Na", "2a", 0, 0, 0], ["Li", "4d", 0, 0.5, 0.25], ["As", "2b", 0, 0, 0.5], ["S", "8i", 0.201, 0.201, 0.3546]], "relaxed_in": "r²SCAN", "starting_structure": "a calculated one from the Alexandria database"}, "ground_state": {"method": "r²SCAN", "program": "our DFT code", "energy_above_hull_meV_per_atom": 0, "magnetic_order": "none"}, "notes_on_the_results": {"notes": ["Part of As 4p lies far down, among the s bands, which pull its lower mark down to −12.0 eV, and can pull its centre too, which comes out at −6.39 eV, so neither is given as a value."]}, "run_times": {"this_property": ["Our DFT code, r²SCAN single point with density of states (8 atoms, 6×6×6 k-mesh, 13×13×13 k-mesh for the density of states): 16 s on 16 vCPUs (Intel Xeon)."]}}